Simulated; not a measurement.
{"formula": "C9H14Cl4", "space_group": "P-1", "property": "relaxed structure and formation energy", "method": {"name": "r²SCAN+rVV10", "program": "dft", "known_error": "On molecular and organic crystals with hydrogen in our tests, none with a Hubbard U, it put 14 formation energies 0.1 eV per atom below their measured enthalpies, and made volumes 5% too small, on average. Its competing phases and elements may have used any of our builds. Put on one zero, their energies agreed within 0.13 meV per atom in nine of ten, but about one magnetic run in fifty ended in another state."}, "notes": ["The hull is built from a list of measured and predicted phases of these elements, in the same method. Most of those were relaxed by a learned potential and then loosely by DFT, which in a few left the potential's cell as it was.", "The formation energy leaves out zero-point energy, which matters with so much hydrogen.", "The cohesive energy is relative to free atoms, and not to free molecules.", "An organic compound can lie far above the hull and still keep, since its bonds change only over high barriers.", "The groups are judged by their atoms' distances, and leave out bonds to metals.", "A label such as C1 counts that element's sites, in the structure's order.", "The formation energy is relative to graphite, H₂ molecules and Cl₂ molecules.", "Our list of phases has no other structure of this formula, so none was compared.", "In a crystal of molecules, the gap in r²SCAN+rVV10 was typically 35 to 45% narrower than by G₀W₀ in our tests."], "structure": {"cell": {"a": 7.272, "b": 8.719, "c": 9.149, "alpha": 88.54, "beta": 77.6, "gamma": 72.06}, "sites": [["C", "2i", 0.0472, 0.3575, 0.1704], ["C", "2i", 0.0773, 0.4826, 0.2694], ["C", "2i", 0.1322, 0.1785, 0.1984], ["C", "2i", 0.294, 0.4827, 0.2464], ["C", "2i", 0.3062, 0.655, 0.2313], ["C", "2i", 0.3587, 0.1112, 0.1736], ["C", "2i", 0.3593, 0.2432, 0.4245], ["C", "2i", 0.4003, 0.3978, 0.3685], ["C", "2i", 0.4337, 0.0967, 0.3175], ["H", "2i", 0.0148, 0.3988, 0.7555], ["H", "2i", 0.02, 0.4664, 0.3874], ["H", "2i", 0.0629, 0.152, 0.3107], ["H", "2i", 0.0851, 0.1116, 0.1218], ["H", "2i", 0.1125, 0.6164, 0.8182], ["H", "2i", 0.1056, 0.3778, 0.0532], ["H", "2i", 0.2005, 0.2641, 0.4659], ["H", "2i", 0.3553, 0.4819, 0.4658], ["H", "2i", 0.3761, 0.4249, 0.1368], ["H", "2i", 0.3987, -0.0033, 0.379], ["H", "2i", 0.4091, -0.0095, 0.1206], ["H", "2i", 0.4289, 0.1839, 0.0955], ["H", "2i", 0.4236, 0.2105, 0.5226], ["H", "2i", 0.4401, 0.6273, 0.6709], ["Cl", "2i", 0.168, 0.7798, 0.3959], ["Cl", "2i", 0.2137, 0.746, 0.0734], ["Cl", "2i", 0.2947, 0.9702, 0.7314], ["Cl", "2i", 0.4419, 0.3435, 0.7978]], "relaxed_in": "r²SCAN+rVV10", "before_relaxation": {"source": "a measured one from the Crystallography Open Database", "space_group": "P-1", "cell": {"a": 7.38, "b": 8.84, "c": 9.366, "alpha": 88.61, "beta": 77.95, "gamma": 71.89}, "sites": [["C", "2i", 0.0509, 0.3576, 0.1702], ["C", "2i", 0.0801, 0.4819, 0.2675], ["C", "2i", 0.1344, 0.1812, 0.199], ["C", "2i", 0.2937, 0.4819, 0.2461], ["C", "2i", 0.3048, 0.6529, 0.2323], ["C", "2i", 0.358, 0.1144, 0.175], ["C", "2i", 0.3595, 0.245, 0.4208], ["C", "2i", 0.3988, 0.3982, 0.366], ["C", "2i", 0.4332, 0.0999, 0.3159], ["H", "2i", 0.0016, 0.411, 0.7529], ["H", "2i", 0.0332, 0.4621, 0.371], ["H", "2i", 0.0779, 0.1639, 0.3012], ["H", "2i", 0.0905, 0.1187, 0.1348], ["H", "2i", 0.0911, 0.6184, 0.8221], ["H", "2i", 0.108, 0.3736, 0.0678], ["H", "2i", 0.2166, 0.2692, 0.4539], ["H", "2i", 0.362, 0.4745, 0.4506], ["H", "2i", 0.3667, 0.4225, 0.1514], ["H", "2i", 0.3941, 0.0123, 0.3703], ["H", "2i", 0.4022, 0.0079, 0.1248], ["H", "2i", 0.416, 0.1847, 0.1099], ["H", "2i", 0.4173, 0.2152, 0.5078], ["H", "2i", 0.459, 0.6266, 0.6718], ["Cl", "2i", 0.1687, 0.7759, 0.3911], ["Cl", "2i", 0.2144, 0.7423, 0.0784], ["Cl", "2i", 0.3017, 0.9651, 0.7308], ["Cl", "2i", 0.449, 0.3452, 0.7949]]}}, "values": {"formation_energy_eV_per_atom": -0.207, "energy_above_hull_meV_per_atom": 100, "cohesive_energy_eV_per_atom": 4.18, "band_gap_eV": 4.75, "gap_is_direct": false, "least_direct_gap_eV": 4.77, "density_g_per_cm3": 1.63, "volume_Å3_per_atom": 9.97, "magnetic_order": "none", "covalent_groups_of_non_metals_per_formula_unit": {"C9H14Cl4": 1}, "dimensions_of_bonding": 0, "is_polar": false, "nearest_neighbours_Å": {"C–H": 1.09, "C–C": 1.51, "C–Cl": 1.79}, "neighbours": {"C1, C2, C3, C6, C7 and C8": "2 H at 1.09 to 1.10 Å (105 to 107° apart) and 2 C at 1.51 to 1.54 Å (C–C–C 114 to 119°)", "C4": "1 H at 1.09 Å and 3 C (1 at 1.53 and 2 at 1.54 Å)", "C5": "1 C at 1.53 Å and 3 Cl (2 at 1.79 and 1 at 1.80 Å)", "C9": "1 H at 1.09 Å, 2 C at 1.51 and 1.52 Å (C–C–C 118°) and 1 Cl at 1.83 Å", "H1, H2, H3, H4, H5, H6, H7, H8, H9, H10, H11, H12, H13 and H14": "1 C at 1.09 to 1.10 Å", "Cl1, Cl2, Cl3 and Cl4": "1 C at 1.79 to 1.83 Å"}, "lowest_mixture_of_other_formulas": [{"formula": "CH4", "space_group": "I-43m", "share_of_atoms": 0.463, "formation_energy_eV_per_atom": -0.258, "structure_is_from": "the Materials Project"}, {"formula": "HCl", "space_group": "Cmc2_1", "share_of_atoms": 0.296, "formation_energy_eV_per_atom": -0.632, "structure_is_from": "the Materials Project"}, {"formula": "C", "share_of_atoms": 0.241}], "energy_above_that_mixture_meV_per_atom": 100}, "measured": ["Measured at 150 K: a = 7.380 Å, b = 8.840 Å, c = 9.366 Å, α = 88.61°, β = 77.95° and γ = 71.89° (Eckenhoff and Pintauer, Dalton transactions, 2011; COD 7015873). The relaxed volume is 5.1% smaller. In the measured cell, the relaxed fractional coordinates put every atom but H within 0.06 Å of its measured place, and every H within 0.19 Å. A measured place of H is often rough, above all where it was found with X-rays, which hardly see H and put it too near the atom that it is bonded to."], "notes_on_the_results": {"notes": ["DFT reaches this structure both by itself and after a learned potential has taken the relaxation's first steps. No distortion of lower symmetry was looked for, except any that an order of spins or orbitals brings, so the crystal may be unstable against one.", "Its volume ends 5% smaller than in the measured structure from which it began. The calculation leaves out thermal and zero-point expansion.", "The strongest bonds, judged by their lengths, form separate C₉H₁₄Cl₄ groups, and the shortest contact between those is H–H at 2.09 Å. Between atoms other than H it is C–Cl at 3.52 Å.", "No moments survive from a start with parallel spins.", "The band gap is indirect, from a point near k = (0.17, 0.12, −0.17) to Γ. At their nearest, the two edges' k-points lie 0.21 Å⁻¹ apart. The least direct gap lies at Γ. Here k is in the reciprocal axes of the conventional cell."]}, "run_times": {"relaxation_and_ground_state": ["The learned potential PET-MAD, first guess at the structure, which DFT may not use (54 atoms): 30 s on 4 vCPUs (Intel Xeon).", "r²SCAN+rVV10 single point, 2 runs (54 atoms, 18 k-points, spin-polarised): 10 to 12 s each on 16 vCPUs (AMD EPYC).", "r²SCAN+rVV10 relaxation, 5 runs (54 atoms): from 9 s (18 k-points, 2 steps) to 25 s (80 k-points, 2 steps) on 16 vCPUs (AMD EPYC), summing to 82 s.", "r²SCAN+rVV10 single point with band energies, 2 runs (54 atoms, 18 k-points): 10 s (bands at 22 k-points) and 25 s (bands at 107 k-points) on 16 vCPUs (AMD EPYC).", "Together these used 39 vCPU-minutes."]}}